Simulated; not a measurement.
{"formula": "PtCu2Zn8", "space_group": "Imm2", "property": "plasma frequency and Fermi velocity", "method": {"name": "r²SCAN", "program": "The DFT code and BoltzTraP2 26.3.1", "known_error": "In our tests on 28 metals, its plasma frequencies missed the measured ones by 13% in the median and were mostly too high, most of all in the magnets Fe and FeSn, at 1.7 and 2.6 times the measured."}, "notes": ["BoltzTraP2 interpolated the bands from 4348 irreducible k-points. The sums over the Fermi surface are at 300 K, without spin–orbit coupling. The plasma frequency is Drude's, unscreened. All electrons are taken to have one mean free path λ, which isn't calculated. Correlations that make electrons heavier are left out."], "values": {"plasma_frequency_eV": 6.45, "rms_fermi_velocity_1e5_m_per_s": 9.42, "resistivity_times_mean_free_path_1e-16_ohm_m2": 11.8, "lowest_plasma_frequency_eV": 5.39, "highest_plasma_frequency_eV": 7.22, "resistivity_times_mean_free_path_along_best_axis_1e-16_ohm_m2": 9.95, "resistivity_times_mean_free_path_along_worst_axis_1e-16_ohm_m2": 15.6}, "structure": {"cell": {"a": 4.099, "b": 12.008, "c": 6.21}, "sites": [["Pt", "2a", 0, 0, 0], ["Cu", "4d", 0, 0.3485, 0.0483], ["Zn", "2a", 0, 0, 0.5729], ["Zn", "2b", 0, 0.5, 0.7864], ["Zn", "4d", 0, 0.1653, 0.281], ["Zn", "4d", 0, 0.1928, 0.7596], ["Zn", "4d", 0, 0.3665, 0.4656]], "relaxed_in": "r²SCAN", "starting_structure": "a calculated one from the Alexandria database"}, "ground_state": {"method": "r²SCAN", "program": "dft", "energy_above_hull_meV_per_atom": 76, "magnetic_order": "none"}, "notes_on_the_results": {"notes": ["The plasma frequency is 7.22 eV along a, 6.61 along c and 5.39 along b, with a root mean square of 6.45. On their own k-mesh, these sums have 0.25 states per eV and atom at the Fermi level.", "The resistivity times λ is 9.95 × 10⁻¹⁶ Ω m² along a, 11.1 along c and 15.6 along b, with a harmonic mean of 11.8.", "The remaining notes are on the crystal's structure and ground state.", "The crystal's relaxation began in space group C2 with 11 atoms in the primitive cell, and ended within 0.03 Å of the higher symmetry of space group Imm2."]}, "run_times": {"this_property": ["r²SCAN single point with band energies, 12 runs (11 atoms, 320 k-points): from 19 s (bands at 320 k-points) to 1.9 min (bands at 867 k-points) on 16 vCPUs, summing to 12 min.", "BoltzTraP2, band interpolation and Boltzmann transport, 4 runs (11 atoms, 6 bands): from 12 s (560 irreducible k-points) to 30 s (1,734 irreducible k-points) on 4 vCPUs (AMD EPYC), summing to 70 s.", "BoltzTraP2, band interpolation and Boltzmann transport (11 atoms, 6 bands, 4,348 irreducible k-points): 68 s on 32 vCPUs (AMD EPYC).", "Together these used 3.9 vCPU-hours."]}}